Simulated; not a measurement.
{"formula": "Cu6TaNbS8", "space_group": "P-4m2", "property": "lattice thermal conductivity", "of": {"temperature_K": 300}, "method": {"name": "the phonons' Boltzmann equation with three-phonon, four-phonon and isotope scattering, and wave-like tunnelling between branches, on forces from r²SCAN", "program": "The DFT code, phono3py 4.13 and FourPhonon 1.3, with our own scripts for the force constants", "known_error": "In our test of r²SCAN near 300 K on 44 crystals that are bonded in three dimensions, it lay typically 13% above single crystals' measured values and 50% above polycrystals', and one in ten was off by a factor of 2."}, "notes": ["Ta and Nb are ordered here on sites with like surroundings, over which a real sample may mix them at random. The conductivity is the ordered model's. Scattering by disorder is left out, so the disordered alloy's may be several times lower, above all where it mixes unlike masses.", "The conductivity is a mean over directions, for the perfect lattice as it is at 0 K, whether or not that survives to this temperature.", "The force constants were fitted to the forces in 86 randomly displaced supercells, with Born charges found by perturbation theory with r²SCAN.", "The strongest bonds set the cubic forces' share, which says little of a loosely held atom.", "The carriers' medians are weighted by the heat that each mode carries, and that of the free path needn't be the product of the other two. These medians follow whichever modes still carry the heat, so more scattering can raise them.", "Branches are counted from the lowest at each wavevector.", "The phonons' mesh has 441 wavevectors, and a listed mode's share of the heat is that of all its equivalent wavevectors together. The modes nearest Γ also stand for the longer waves that the mesh misses, so their shares, and those of the lowest frequencies, depend on the mesh.", "Tunnelling between branches is in the conductivity, and is left out of the shares of the heat and of the medians.", "An element's sites are numbered in the order in which the structure lists them.", "Wavevectors q are in the reciprocal axes of the conventional cell.", "The values leave out spin–orbit coupling.", "The remaining notes are on the crystal's structure and ground state.", "r²SCAN puts Cu's and Ag's filled d levels too high, so such a compound's gap is typically 0.6 to 1.1 eV too narrow, and can close."], "values": {"conductivity_W_per_m_K": 4.0, "conductivity_by_axis_W_per_m_K": {"a": 4.0, "b": 4.0, "c": 4.1}, "isotopically_pure_conductivity_W_per_m_K": 4.1, "conductivity_in_100_nm_grains_W_per_m_K": 2.4, "conductivity_by_axis_within_one_100_nm_grain_W_per_m_K": {"a": 2.3, "b": 2.3, "c": 2.5}, "frequency_below_which_heat_is_carried_in_100_nm_grains_cm-1": {"50%": 49, "90%": 78}, "percent_of_heat_by_the_lowest_three_branches_in_100_nm_grains": 66, "lattice_thermal_diffusivity_mm2_per_s": 2.2, "isochoric_heat_capacity_MJ_per_m3_K": 1.81, "heat_carriers": {"median_free_path_nm": 50, "median_speed_km_per_s": 2.1, "median_lifetime_ps": 20, "percent_of_heat_capacity_that_carries_half_the_heat": 0.75}, "frequency_below_which_heat_is_carried_cm-1": {"50%": 38, "90%": 68}, "percent_of_heat_by_frequency_cm-1": {"0 to 20": 17, "20 to 30": 15, "30 to 40": 19, "40 to 50": 15, "50 to 60": 17, "60 to 70": 7, "70 to 80": 3, "80 to 90": 2, "over 90": 4}, "percent_of_heat_by_branch": {"1": 27, "2": 29, "3": 21, "4": 9, "5": 5, "6": 2, "7 to 48": 6}, "modes_that_carry_the_most_heat": [{"branch": 1, "at": "q = (1/7, 0, 0)", "equivalent_wavevectors": 4, "frequency_cm-1": 13, "speed_km_per_s": 2.1, "lifetime_ps": 260, "percent_of_heat": 5.8}, {"branch": 3, "at": "q = (1/7, 0, 0)", "equivalent_wavevectors": 4, "frequency_cm-1": 25, "speed_km_per_s": 3.9, "lifetime_ps": 68, "percent_of_heat": 5.3}, {"branch": 2, "at": "q = (1/7, 0, 0)", "equivalent_wavevectors": 4, "frequency_cm-1": 18, "speed_km_per_s": 2.9, "lifetime_ps": 100, "percent_of_heat": 4.5}, {"branch": 3, "at": "q = (1/7, 0, 1/9)", "equivalent_wavevectors": 8, "frequency_cm-1": 36, "speed_km_per_s": 3.8, "lifetime_ps": 28, "percent_of_heat": 3.7}, {"branch": 2, "at": "q = (1/7, 0, 1/9)", "equivalent_wavevectors": 8, "frequency_cm-1": 25, "speed_km_per_s": 2.7, "lifetime_ps": 55, "percent_of_heat": 3.6}, {"branch": 1, "at": "q = (1/7, 0, 1/9)", "equivalent_wavevectors": 8, "frequency_cm-1": 23, "speed_km_per_s": 2.6, "lifetime_ps": 58, "percent_of_heat": 3.5}, {"branch": 3, "at": "q = (0, 0, 1/9)", "equivalent_wavevectors": 2, "frequency_cm-1": 31, "speed_km_per_s": 4.3, "lifetime_ps": 38, "percent_of_heat": 2.1}, {"branch": 1, "at": "q = (0, 0, 1/9)", "equivalent_wavevectors": 2, "frequency_cm-1": 14, "speed_km_per_s": 2.0, "lifetime_ps": 170, "percent_of_heat": 2.0}], "heat_capacity_weighted_anharmonic_linewidth_percent_of_frequency": 2.3, "cubic_forces_at_classical_thermal_displacements_percent_of_harmonic": 18, "four_phonon_percent_of_heat_carrying_phonons_scattering": 10, "tunnelling_percent_of_conductivity": 3}, "structure": {"cell": {"a": 7.763, "c": 5.489}, "sites": [["Cu", "1a", 0, 0, 0], ["Cu", "1b", 0.5, 0.5, 0], ["Cu", "4i", 0.2495, 0.2495, 0.5], ["Ta", "1c", 0.5, 0.5, 0.5], ["Nb", "1d", 0, 0, 0.5], ["S", "4j", 0.243, 0, 0.2569], ["S", "4k", 0.2574, 0.5, 0.2575]], "relaxed_in": "r²SCAN", "starting_structure": "a calculated one from the Materials Project"}, "ground_state": {"method": "r²SCAN", "program": "dft", "energy_above_hull_meV_per_atom": 0, "magnetic_order": "none"}, "notes_on_the_results": {"notes": ["The conductivity would be 11% higher without four-phonon scattering, and unchanged in the relaxation-time approximation.", "Our own correction for the longest sound waves, which phono3py's mesh samples poorly, gives 16% of the conductivity.", "The grains' walls are taken to scatter every phonon. The conductivity in grains includes 0.12 W/(m K) of tunnelling, which was calculated again with the walls' scattering added to the modes' widths. The values by axis within one grain include tunnelling.", "By the fitted force constants, the lowest optical mode at Γ is 44 cm⁻¹, moving the atoms mostly perpendicular to c, with 75% of its kinetic energy on Cu (75% on Cu3) and 25% on S (13% on S1 and 13% on S2); and the lowest mode of the waves that double the cell, at X, is 41 cm⁻¹, moving the atoms mostly along c, with 40% of its kinetic energy on Cu (26% on Cu3 and 13% on Cu2), 37% on Ta and 23% on S (21% on S2). A mode can be low because its atoms are heavy, so these shares needn't show which atom is held most loosely.", "A separate calculation of its harmonic spectrum, by frozen waves, found no imaginary mode at its own wavevectors."]}, "run_times": {"this_property": ["Drawing of randomly displaced supercells: 2 s on 4 vCPUs (Intel Xeon).", "r²SCAN single point, 90 runs: from 7 s (48 atoms, 6 k-points) to 41 s (80 atoms, 12 k-points) on 16 vCPUs (AMD EPYC), summing to 32 min.", "r²SCAN DFPT permittivity and Born charges with their ground state (16 atoms, 48 k-points, further k-points of its own for the field's response): 23 s on 16 vCPUs (AMD EPYC).", "phono3py and FourPhonon, phonon Boltzmann transport with three-phonon scattering and randomly sampled four-phonon processes, after a fit of force constants to given forces (16 atoms, 441 three-phonon q-points): 2.4 min on 16 vCPUs (AMD EPYC).", "Together these used 9.3 vCPU-hours."]}}